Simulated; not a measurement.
{"formula": "CdCO3", "space_group": "R-3c", "property": "relaxed structure and ground state", "method": {"name": "rVV10", "program": "VASP 6.6.1", "in_general": "The crystal is relaxed with density functional theory in VASP, a plane-wave PAW code, using rVV10, a nonlocal van der Waals functional, with spin. DFT starts from a learned potential's guess (PET-MAD or PET-OMat) where that lies near the starting structure, and from the starting structure too where the guess goes far. A few collinear magnetic orders are tried wherever a moment survives, and the relaxation keeps the starting symmetry unless such an order lowers it. All this is at 0 K, for perfectly ordered crystals, without zero-point energy, spin–orbit coupling or a Hubbard U. VASP gives the energies, forces and stresses, and our own optimiser moves the atoms and the cell, with the stress corrected for the finite cutoff."}, "structure": {"cell": {"a": 5.013, "c": 16.308}, "sites": [["Cd", "6b", 0, 0, 0], ["C", "6a", 0, 0, 0.25], ["O", "18e", 0.2592, 0, 0.25]], "relaxed_in": "rVV10", "starting_structure": "a measured one from the Crystallography Open Database", "before_relaxation": {"space_group": "R-3c", "cell": {"a": 4.92, "c": 16.298}, "sites": [["Cd", "6b", 0, 0, 0], ["C", "6a", 0, 0, 0.25], ["O", "18e", 0.2614, 0, 0.25]]}}, "values": {"volume_Å3_per_atom": 11.83, "density_g_per_cm3": 4.84, "formation_energy_eV_per_atom": -1.463, "band_gap_eV": 2.53, "least_direct_gap_eV": 3.46, "magnetic_order": "none"}, "measured": ["Measured at an unlisted temperature: a = 4.920 Å and c = 16.298 Å (American Mineralogist 46, 1283, 1961; COD 9000100). The relaxed volume is 3.9% larger. In the measured cell, the relaxed fractional coordinates put every atom within 0.02 Å of its measured place."], "notes_on_the_results": {"notes": ["Relaxed CdCO₃: space group R-3c, 10 atoms in the primitive cell, 11.83 Å³ per atom, 4.84 g/cm³", "Neighbours: Cd has 6 O at 2.32 Å [CdO₆ octahedron]. C has 3 O at 1.30 Å. O has 1 C at 1.30 Å and 2 Cd at 2.32 Å. The shortest Cd–Cd distance is 3.97 Å.", "Formation energy: −1.463 eV per atom, from hcp Cd (space group P6_3/mmc), graphite (space group P6_3/mmc) and O₂ molecules.", "Magnetism: no moments survive from a start with parallel spins.", "Band gap (rVV10): 2.53 eV, indirect, from the zone-boundary point k = (0, 0.5, 1) to Γ. The least direct gap is 3.46 eV, at a point near k = (0.04, 0.01, 0). Here k is in the reciprocal axes of the conventional cell."]}, "run_times": {"this_calculation": ["VASP, rVV10 single point, 2 runs (10 atoms): 26 s (50 k-points, spin-polarised, light settings) and 41 s (196 k-points) on 16 vCPUs (Intel Xeon).", "The learned potential PET-OMat, finite-difference Hessian to precondition DFT's relaxation (10 atoms): 5 s on 4 vCPUs (AMD EPYC).", "VASP, rVV10 relaxation (10 atoms, 50 k-points, 3 steps): 52 s on 16 vCPUs (Intel Xeon).", "VASP, rVV10 single point with band energies (10 atoms, 108 k-points, bands at 89 k-points): 60 s on 16 vCPUs (AMD EPYC).", "Together these used 48 vCPU-minutes."]}}